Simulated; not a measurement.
{"formula": "CaThH4", "space_group": "P4/mmm", "property": "optical response and colour of a metal", "method": {"name": "r²SCAN", "program": "dft", "known_error": "In our tests on 21 metals, its reflectance near 633 nm missed the measured one by 4 percentage points in the median, but by 19 to 28 in copper, TiN and AuAl₂, and in an earlier test by 38 in VN."}, "notes": ["The spectrum is that of independent particles, without local fields or spin–orbit coupling. The free electrons' damping isn't calculated, but taken as 0.1 eV. The transitions between bands are smeared by 0.1 eV, and their lifetimes, which would smooth peaks and dips, are left out.", "A reflectance is a flat surface's at normal incidence, and the colour is that of its mirror reflection in daylight. They and ε are means over polarisations. The film is free-standing and has that mean ε, and the sunlight is AM1.5G. The sphere is far smaller than the wavelength, and a value for a range is a mean over photon energy. The dip is the lowest clear local minimum from 390 to 750 nm, and its place is only rough.", "The lowest plasmon is taken as the first energy at which ε₁ rises through zero with an ε₂ under 2, or under 5 if that zero is sharp. The strongest peak of energy loss can lie far higher."], "values": {"unscreened_plasma_energy_of_free_electrons_eV": 3.73, "least_unscreened_plasma_energy_over_polarisations_eV": 3.19, "polarisation_of_plasmon_and_onset": "along c", "lowest_plasmon_eV": 2.03, "interband_onset_eV": null, "width_of_clear_window_above_plasmon_eV": 0.0, "reflectance_percent": {"450 nm": 16, "550 nm": 32, "633 nm": 38, "650 nm": 41}, "permittivity_at_633_nm": {"ε1": -0.99, "ε2": 5.2}, "dip_in_reflectance": {"wavelength_nm": 400, "reflectance_percent": 9}, "interband_ε2": {"0.5 eV": 14, "0.75 eV": 22, "1 eV": 17, "1.25 eV": 5.2, "1.5 eV": 3.7, "2 eV": 5.0, "3 eV": 1.7, "5 eV": 3.3}, "plasmonic_quality_−ε1/ε2_at_633_nm": 0.19, "colour_CIELAB": {"L*": 63, "a*": -2, "b*": 25, "C*": 25}, "sunlight_absorbed_by_an_opaque_piece_percent": 51, "daylight_through_a_10_nm_film_percent": 67, "width_of_hyperbolic_range_eV": 0.0, "absorption_of_a_small_sphere_in_water_um2_per_um3": {"400 to 700 nm": 31, "700 to 1350 nm": 22}, "mean_interband_ε2_from_800_to_2500_nm": 13}, "structure": {"cell": {"a": 3.813, "c": 5.483}, "sites": [["Ca", "1a", 0, 0, 0], ["Th", "1d", 0.5, 0.5, 0.5], ["H", "4i", 0, 0.5, 0.2513]], "relaxed_in": "r²SCAN", "starting_structure": "a calculated one from the Alexandria database"}, "ground_state": {"method": "r²SCAN", "program": "dft", "energy_above_hull_meV_per_atom": 0, "magnetic_order": "none"}, "notes_on_the_results": {"notes": ["The free electrons' plasma energy is 3.73 eV (3.2 across c and 4.6 along c). The plasmon is given for light polarised along c, where the crystal conducts best. With the transitions between bands, the lowest plasmon lies at 2.03 eV, where that polarisation's ε₁ rises through zero and ε₂, with the free electrons' part, is 1.3. By axis, the lowest plasmons are: none under 8 eV (a zero at 2.59 eV is too damped) across c and 2.03 eV along c.", "Up to 8 eV, the mean ε₂ of the transitions between bands has local peaks of 22 at 0.8 eV, 5.2 at 1.8 eV, 2.5 at 3.8 eV and 6.7 at 6.5 eV. For light polarised along c, the ε₂ of the transitions between bands is already over 1 at 0.3 eV, the lowest energy that is looked at, so no onset is given. But it falls under 1 higher up. Counting only energies below 5 eV, it stays there longest from 3.18 eV, and that stretch ends at 3.90 eV. It is over 1 at the plasmon, so no clear window, in which it would stay under 1, opens there.", "At 633 nm, depending on the polarisation, it reflects 41% across c and 31% along c, a contrast of 10 points.", "Between 0.5 and 5 eV, a small sphere of it in water absorbs with its most prominent peak at 1.68 eV, where its cross-section for each volume is 66 μm² per μm³ and ε is −3.5 + 1.2i for the polarisation that absorbs most. The sphere's plasmon needs ε₁ near −3.5 and a small ε₂.", "From 6.54 eV to 7.85 eV, ε₁ is negative for one polarisation and positive for another, and that is the widest of several such stretches. But to count as hyperbolic it has to be larger in size than ε₂ in both, and no such range is 0.05 eV wide. Within that stretch it comes nearest at 6.84 eV, where ε is −1.7 + 5.3i across c and 1.5 + 4.7i along c."]}, "run_times": {"this_property": ["r²SCAN single point with independent-particle optics (6 atoms, 720 k-points, 180-point k-mesh for the optics, 57 bands, k·p interpolation between the k-points): 12 s on 4 vCPUs (AMD EPYC)."]}}